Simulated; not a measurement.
{"formula": "Ca8Ir2Pd", "space_group": "Cm", "property": "Mössbauer parameters", "of": {"nucleus": "193Ir"}, "method": {"name": "r²SCAN", "program": "dft", "known_error": "These runs use's own PAW data, which differ from the ground state's."}, "notes": ["Spin–orbit coupling is left out, which can move the gradients at and beside Ir. In our tests it moved some heavy elements' by next to nothing, and Bi's in Bi₂Se₃ by over half."], "structure": {"cell": {"a": 8.784, "b": 12.81, "c": 5.923, "beta": 106.28}, "sites": [["Ca", "2a", 0, 0, 0], ["Ca", "2a", 0.2621, 0, 0.5939], ["Ca", "4b", 0.1255, 0.2734, 0.7908], ["Ca", "4b", 0.3303, 0.365, 0.3739], ["Ca", "4b", 0.4293, 0.1359, 0.1908], ["Ir", "4b", 0.1336, 0.1848, 0.2972], ["Pd", "2a", 0.6261, 0, 0.9536]], "relaxed_in": "r²SCAN", "starting_structure": "a calculated one from the Alexandria database"}, "values": {"sites": {"Ir": {"isomer_shift_mm_per_s": 2.25, "quadrupole_splitting_mm_per_s": -1.67, "Vzz_1e21_V_per_m2": -10.8, "asymmetry": 0.2, "Vzz_axis": "at 79° to its shortest bond (to Ca)"}}}, "ground_state": {"method": "r²SCAN", "program": "dft", "energy_above_hull_meV_per_atom": 70, "magnetic_order": "none"}, "notes_on_the_results": {"notes": ["The parameters are for atoms at rest. Velocities are for the γ ray of 73 keV. The splitting has the sign of eQVzz, for the ground level's tabulated quadrupole moment Q of +751 mb (Stone, IAEA, INDC(NDS)-0833, 2021).", "By Löwdin's projections in the DFT code, Ir's d orbitals hold 8.40 electrons, and dxy + dx²−y² − (dxz + dyz)/2 − dz² is +0.01, with z along the axis of Vzz. These counts move charge from anions to cations, so they compare only between sites with like neighbours, and to about 0.03 electron. A positive imbalance makes Vzz more positive, but uneven p orbitals, which aren't counted, often outweigh it.", "The isomer shift is against Ir metal, from the density at the nucleus by a straight line that is fitted to the measured shifts of 7 sites. So few sites make the known error itself unsure, and five of them are complex ions, which we calculated in salts of our own choice."]}, "run_times": {"this_property": ["r²SCAN single point with electric field gradients (11 atoms, 640 k-points): 5.1 min on 4 vCPUs (Intel Xeon).", "r²SCAN single point with electric field gradients on a coarser k-mesh as a check (11 atoms, 324 k-points): 1.7 min on 4 vCPUs (Intel Xeon).", "r²SCAN single point (11 atoms, 324 k-points): 62 s on 16 vCPUs (Intel Xeon).", "Together these used 44 vCPU-minutes."]}}